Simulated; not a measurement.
{"formula": "Li4Ca2MgSi2N6", "space_group": "C2/m", "property": "point defect", "of": {"defect": "O on N's site", "site": ["N", "8j", 0.1776, 0.1442, 0.2521]}, "method": {"name": "r²SCAN supercell at one k-point, searched from several starting structures in PBEsol, relaxed in VASP, given its energies by single points in our DFT code, corrected for its size, and set against HSE06's band edges", "program": "VASP 6.6.1 for the supercells' structures, with our DFT code for their energies, our DFT code for the band edges and the permittivity, and pydefect 0.10.1 for the correction", "known_error": "Twenty donors' levels were 0.15 eV from measured ones on average, but the seven deeper than 0.1 eV were 0.4 off and the worst 1.4; formation energies were 0.5 eV off for Schottky and Frenkel pairs, nearly all in halides, and a like calculation of neutral oxygen vacancies was 0.8 eV off. All those tests but the oxygen vacancies' had VASP's energies for the supercells, and not our DFT code's. The cells weren't relaxed again in our DFT code, which would usually change the energies only slightly."}, "notes": ["Charges from +1 to −1 were calculated, in a supercell of 90 atoms whose images lie 9.8 Å apart. There, at one mean-value k-point, away from Γ, VASP relaxed twelve defect structures with PBEsol, and then, with r²SCAN, the best at each charge that the defect held. A relaxation stops, often at its first step in the second functional, once it is predicted to gain under 4 meV more in the first or 8 meV in the second, and that gain is counted. One that runs out of steps may have up to 50 meV left. The size correction (after Kumagai and Oba) uses a static permittivity of 10 to 31 by axis. Of two sites it is on the one that is lowest at a charge of +1, by 0.37 eV in PBEsol. Its other charges were started only there, and on another site its levels may differ.", "The remaining notes are on the crystal's structure and ground state.", "The gap in r²SCAN is typically 20 to 30% too narrow, by our tests."], "caution": "Some of these results are doubtful; see the notes after them.", "values": {"host_band_gap_eV": 4.59, "stable_charges": [1, -1], "further_charges_may_be_stable": true, "transition_levels": [{"charges": "+1/-1", "above_valence_band_eV": 4.24, "below_conduction_band_eV": 0.35}], "formation_energy_with_fermi_level_at_valence_band_top_eV": {"+1": -1.41, "-1": 7.07}, "formation_energy_with_fermi_level_in_mid_gap_eV": 0.88, "growth_for_these_energies": {"favours_the_defect": "most", "chemical_potentials_from_elements_at_0_K_eV": {"O": -5.81, "N": -2.26}, "in_equilibrium_with": ["solid Li₂SiN₂ from our own calculations", "solid CaO from the Materials Project", "solid MgO from the Materials Project", "solid Li₁₄MgSi₄ from the Materials Project", "solid MgSiN₂ from the Materials Project"]}}, "structure": {"cell": {"a": 5.876, "b": 9.774, "c": 5.597, "beta": 94.88}, "sites": [["Li", "8j", 0.1611, 0.1711, 0.6244], ["Ca", "4g", 0, 0.3221, 0], ["Mg", "2a", 0, 0, 0], ["Si", "4i", 0.3213, 0, 0.3674], ["N", "4i", 0.378, 0, 0.6873], ["N", "8j", 0.1776, 0.1442, 0.2521]], "relaxed_in": "r²SCAN", "starting_structure": "a calculated one from the Materials Project"}, "ground_state": {"method": "r²SCAN", "program": "our DFT code", "energy_above_hull_meV_per_atom": 0, "magnetic_order": "none"}, "notes_on_the_results": {"notes": ["Aligned by the mean electrostatic potential, HSE06's valence-band top lies 0.61 eV below r²SCAN's, and its conduction-band bottom 0.18 eV above r²SCAN's, whose gap is 3.80 eV with the supercell's settings. Unless it is said below, a deep level stays put while those edges move, so its depth changes by that edge's shift.", "The formation energies and levels are from single points in our DFT code with r²SCAN, at the same k-point, on the structures that VASP relaxed: the perfect cell's and the defect's at charges of +1 and −1. The elements' energies are our DFT code's too, as the chemical potentials are. The structures, the spins, the orbitals that decide which states count and the trapped electron's binding are VASP's. So are r²SCAN's own gap and band edges above.", "The level (+1/−1) is where those two charges cross, but the charge 0 may be stable between them, since the search for a trapped electron found only one that has at most a quarter of its orbital on any one atom, and whose depth this method can't give. Such a carrier can still be a small polaron that one atom shares with its neighbours. By r²SCAN or r²SCAN+rVV10, with the self-interaction taken out, most that we examined had over two thirds of their orbital on seven atoms. The charge of −1 may not be stable at all, since the state at a charge of 0 may lie lower.", "At a charge of +1, it has 1 Si at 1.74 Å, 3 Li at 2.12 to 2.28 Å, 1 Mg at 2.30 Å and 2 Ca at 2.54 Å, where N had 1 Si at 1.74 Å, 3 Li at 2.11 to 2.18 Å, 1 Mg at 2.19 Å and 2 Ca at 2.42 to 2.48 Å. At a charge of −1, it has 1 Si at 1.78 Å, 1 Mg at 1.96 Å and 2 Ca at 2.17 to 2.20 Å, where N had 1 Si at 1.74 Å, 3 Li at 2.11 to 2.18 Å, 1 Mg at 2.19 Å and 2 Ca at 2.42 to 2.48 Å (of which 3 Li are now 2.38 to 3.15 Å away), and lies 0.8 Å off the site.", "These further numbers aren't settled. At a charge of 0 the search for a trapped electron found one that is bound by 0.67 eV, but only 17% of it lies on its leading atom. The distortion that traps the electron costs 1.42 eV, so that its light would peak at 2.49 eV.", "N₂ and O₂ are taken as no richer than at 1000 K and 1 bar, and all else is at 0 K. With the Fermi level less than 1.41 eV above the valence-band top its energy is below zero, so it would form until it had pushed the Fermi level back.", "Only the nearest neighbours are listed, so longer bonds may be left out. HSE06 often makes so wide a gap too narrow, by a few tenths of an eV or, in the widest, by over 2 eV, so levels may lie further from one edge or both than is given, and one just inside the true gap may be missed. The edges' error also passes into the formation energies of charged states, and of those with a shallow or localised carrier."]}, "run_times": {"this_property": ["Our DFT code, r²SCAN single point (15 atoms, 60 k-points): 8 s on 4 vCPUs (AMD EPYC).", "Our DFT code, HSE06 single point with band energies (15 atoms, 36 k-points, bands at 5 k-points): 34 s on 16 vCPUs (AMD EPYC).", "Our DFT code, r²SCAN single point with band energies (15 atoms, 126 k-points, bands at 4 k-points): 12 s on 4 vCPUs (AMD EPYC).", "Our DFT code, r²SCAN DFPT Γ-point phonons, permittivity and Born charges with their ground state (15 atoms, 60 k-points, further k-points of its own for the field's response): 26 s on 16 vCPUs (AMD EPYC).", "Our DFT code, r²SCAN DFPT Γ-point phonons with their ground state (15 atoms, 240 k-points): 39 s on 16 vCPUs (AMD EPYC).", "pydefect, finite-size charge corrections, 15 runs: 2 to 3 s each on 4 vCPUs (Intel Xeon), summing to 33 s.", "Our DFT code, r²SCAN single point, 3 runs (90 atoms, 1 k-point): from 18 s to 22 s (charged cell) on 4 vCPUs (Intel Xeon), summing to 58 s.", "Its runs, timed or not, include those on the perfect crystal, and any on an element, but not those behind its hull of competing phases."]}}